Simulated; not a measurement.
{"series": "Core levels after a step on several surfaces: Hf(NEtMe)₄ dissociates at its bond to NEtMe", "what_changes": "the surface", "about": "These values are gathered from the members' own records, and the series may have further members that aren't given here. A pair of members is compared in the methods that have both. The methods disagree on it if two put it in opposite orders, each by more than any stated margin, and it's otherwise too close to tell if one is within that margin. Signs are counted likewise. A percentage is null where the mean size is within the margin. Agreement between methods doesn't show that they're right.", "quantities": [{"quantity": "Hf 4f7/2 binding energy from the clean face's vacuum level, in eV", "methods_and_checks": ["Plane-wave PAW DFT in VASP 6.6.1, as the difference of total energies with and without a core hole, corrected on a surface for the hole's periodic images. Each functional takes the same structure, which r²SCAN+rVV10 in our DFT code relaxed, mostly from a learned potential's proposal. Each element's binding energies are tied to one measured line, so the functionals' agreement on their size shows little, and it's their changes between members that test them. The runs have a frozen core, and on our test molecules r²SCAN's 2p shifts of Al, Si, P and S were on average 6 to 7% larger than all-electron PySCF's, by up to 0.6 eV, and some metals' were off by as large a share or more. A small shift whose initial- and final-state parts nearly cancel can be off by a larger one. A member with unlike atoms of an element gives the sort that its note names. Unless the quantity names an element, that atom can be of another element from one member to the next, as the one that binds comes first. Outside metals each face has its own zero, its vacuum level, so a change of binding energy between faces includes that of their potentials, and spectra wouldn't show it as it stands. Members can differ in their site and coverage, and their own records have the known errors."], "members": [{"member": "bare Ge(100), with buckled dimers (p(2×2))", "note": "4f7/2 of Hf in C9H24HfN3, bonded to 3 N, and to 2 Ge of the surface; its own record has a doubt; its sort is unchecked against measurements. Its energy was slow to settle, probably as electrons drifted into a level that the hole pulls down, so every functional's value may include some or all of that transfer.", "HSE06": 20.7, "PBEsol": 20.35}, {"member": "bare Si(100), with buckled dimers (p(2×2))", "note": "4f7/2 of Hf in C9H24HfN3, bonded to 3 N, and to Si of the surface; its own record has a doubt; its sort is unchecked against measurements. Its energy was slow to settle, probably as electrons drifted into a level that the hole pulls down, so every functional's value may include some or all of that transfer.", "HSE06": 20.86, "PBEsol": 20.51}, {"member": "bare monoclinic HfO₂(-111)", "note": "4f7/2 of Hf in C9H24HfN3, bonded to 3 N, and to 3 O of the surface; its sort is unchecked against measurements", "r²SCAN": 21.18, "HSE06": 21.17, "PBEsol": 20.86}, {"member": "bare monoclinic ZrO₂(-111)", "note": "4f7/2 of Hf in C9H24HfN3, bonded to 3 N, and to 3 O of the surface; its sort is unchecked against measurements", "r²SCAN": 21.17, "HSE06": 21.17}, {"member": "bare wurtzite ZnO(10-10)", "note": "4f7/2 of Hf in C9H24HfN3, bonded to 3 N, and to 2 O of the surface; its own record has a doubt; its sort is unchecked against measurements", "r²SCAN": 21.19, "HSE06": 21.2, "PBEsol": 20.85}, {"member": "bare α-Al₂O₃(0001)", "note": "4f7/2 of Hf in C9H24HfN3, bonded to 3 N, and to 3 O of the surface; its own record has a doubt; its sort is unchecked against measurements. Its energy was slow to settle, probably as electrons drifted into a level that the hole pulls down, so every functional's value may include some or all of that transfer.", "r²SCAN": 21.65, "HSE06": 21.67, "PBEsol": 21.33}, {"member": "bare β-Si₃N₄(0001)", "note": "4f7/2 of Hf in C9H24HfN3, bonded to 3 N, H and 2 C, and to N of the surface; its own record has a doubt; its sort is unchecked against measurements. Its energy was slow to settle, probably as electrons drifted into a level that the hole pulls down, so every functional's value may include some or all of that transfer.", "r²SCAN": 22.74, "HSE06": 22.79, "PBEsol": 22.35}]}, {"quantity": "N 1s binding energy from the clean face's vacuum level, in eV", "methods_and_checks": ["Plane-wave PAW DFT in VASP 6.6.1, as the difference of total energies with and without a core hole, corrected on a surface for the hole's periodic images. Each functional takes the same structure, which r²SCAN+rVV10 in our DFT code relaxed, mostly from a learned potential's proposal. Each element's binding energies are tied to one measured line, so the functionals' agreement on their size shows little, and it's their changes between members that test them. The runs have a frozen core, and on our test molecules r²SCAN's 2p shifts of Al, Si, P and S were on average 6 to 7% larger than all-electron PySCF's, by up to 0.6 eV, and some metals' were off by as large a share or more. A small shift whose initial- and final-state parts nearly cancel can be off by a larger one. A member with unlike atoms of an element gives the sort that its note names. Unless the quantity names an element, that atom can be of another element from one member to the next, as the one that binds comes first. Outside metals each face has its own zero, its vacuum level, so a change of binding energy between faces includes that of their potentials, and spectra wouldn't show it as it stands. Members can differ in their site and coverage, and their own records have the known errors."], "members": [{"member": "bare Ge(100), with buckled dimers (p(2×2))", "note": "1s of N in C9H24HfN3, bonded to 2 C and Hf, and to Ge of the surface; its sort is unchecked against measurements", "r²SCAN": 403.64, "HSE06": 403.68, "PBEsol": 403.71}, {"member": "bare Si(100), with buckled dimers (p(2×2))", "note": "1s of N in C9H24HfN3, bonded to 2 C and Hf, and to Si of the surface; its own record has a doubt; its sort is unchecked against measurements", "r²SCAN": 404.41, "HSE06": 404.48, "PBEsol": 404.45}, {"member": "bare monoclinic HfO₂(-111)", "note": "1s of N in C3H8N, bonded to 2 C, and to Hf of the surface; its sort is unchecked against measurements", "r²SCAN": 401.95, "HSE06": 401.94, "PBEsol": 402.17}, {"member": "bare monoclinic ZrO₂(-111)", "note": "1s of N in C3H8N, bonded to 2 C, and to Zr of the surface; its sort is unchecked against measurements", "r²SCAN": 401.91, "HSE06": 401.91, "PBEsol": 402.15}, {"member": "bare wurtzite ZnO(10-10)", "note": "1s of N in C3H8N, bonded to 2 C, and to 2 Zn of the surface; its own record has a doubt; its sort is unchecked against measurements", "r²SCAN": 402.86, "HSE06": 402.86, "PBEsol": 403.1}, {"member": "bare α-Al₂O₃(0001)", "note": "1s of N in C9H24HfN3, bonded to 2 C and Hf, and to Al of the surface; its own record has a doubt; its sort is unchecked against measurements", "r²SCAN": 403.53, "HSE06": 403.63, "PBEsol": 403.7}, {"member": "bare β-Si₃N₄(0001)", "note": "1s of N in C9H24HfN3, bonded to 2 C and Hf, and to Si of the surface; the mean of 1 at 405.54 and 1 at 405.83 in r²SCAN; its own record has a doubt; its sort is unchecked against measurements", "r²SCAN": 405.68, "HSE06": 405.77, "PBEsol": 405.77}], "agreement": {"margin": 0.1, "all methods": {"on_each_member's_sign": {"agree": 7, "disagree": 0}, "on_each_pair's_order": {"agree": 19, "disagree": 0, "too_close_to_tell": 2}}, "HSE06 against r²SCAN": {"on_each_member's_sign": {"agree": 7, "disagree": 0}, "on_each_pair's_order": {"agree": 19, "disagree": 0, "too_close_to_tell": 2}, "mean_difference": 0.0414, "mean_absolute_difference_as_percent_of_the_mean_size": 0.0, "mean_absolute_difference_in_changes_between_members_as_percent_of_their_mean_size": 3.4}, "PBEsol against r²SCAN": {"on_each_member's_sign": {"agree": 7, "disagree": 0}, "on_each_pair's_order": {"agree": 19, "disagree": 0, "too_close_to_tell": 2}, "mean_difference": 0.153, "mean_absolute_difference_as_percent_of_the_mean_size": 0.0, "mean_absolute_difference_in_changes_between_members_as_percent_of_their_mean_size": 6.3}}}, {"quantity": "C 1s binding energy from the clean face's vacuum level, in eV", "methods_and_checks": ["Plane-wave PAW DFT in VASP 6.6.1, as the difference of total energies with and without a core hole, corrected on a surface for the hole's periodic images. Each functional takes the same structure, which r²SCAN+rVV10 in our DFT code relaxed, mostly from a learned potential's proposal. Each element's binding energies are tied to one measured line, so the functionals' agreement on their size shows little, and it's their changes between members that test them. The runs have a frozen core, and on our test molecules r²SCAN's 2p shifts of Al, Si, P and S were on average 6 to 7% larger than all-electron PySCF's, by up to 0.6 eV, and some metals' were off by as large a share or more. A small shift whose initial- and final-state parts nearly cancel can be off by a larger one. A member with unlike atoms of an element gives the sort that its note names. Unless the quantity names an element, that atom can be of another element from one member to the next, as the one that binds comes first. Outside metals each face has its own zero, its vacuum level, so a change of binding energy between faces includes that of their potentials, and spectra wouldn't show it as it stands. Members can differ in their site and coverage, and their own records have the known errors."], "members": [{"member": "bare Ge(100), with buckled dimers (p(2×2))", "note": "1s of C in C9H24HfN3, bonded to 3 H and N; its sort is unchecked against measurements", "r²SCAN": 290.55, "HSE06": 290.54, "PBEsol": 290.42}, {"member": "bare Si(100), with buckled dimers (p(2×2))", "note": "1s of C in C9H24HfN3, bonded to 3 H and N; its own record has a doubt; its sort is unchecked against measurements", "r²SCAN": 290.98, "HSE06": 290.98, "PBEsol": 290.84}, {"member": "bare monoclinic HfO₂(-111)", "note": "1s of C in C9H24HfN3, bonded to 3 H and N; the mean of 1 at 290.46 and 2 at 290.74 in r²SCAN; its sort is unchecked against measurements", "r²SCAN": 290.64, "HSE06": 290.67, "PBEsol": 290.61}, {"member": "bare monoclinic ZrO₂(-111)", "note": "1s of C in C9H24HfN3, bonded to 3 H and N; its sort is unchecked against measurements", "r²SCAN": 290.57, "HSE06": 290.61, "PBEsol": 290.54}, {"member": "bare wurtzite ZnO(10-10)", "note": "1s of C in C9H24HfN3, bonded to 3 H and N; its own record has a doubt; its sort is unchecked against measurements", "r²SCAN": 290.77, "HSE06": 290.82, "PBEsol": 290.68}, {"member": "bare α-Al₂O₃(0001)", "note": "1s of C in C9H24HfN3, bonded to 3 H and N; its own record has a doubt; its sort is unchecked against measurements", "r²SCAN": 290.41, "HSE06": 290.44, "PBEsol": 290.38}, {"member": "bare β-Si₃N₄(0001)", "note": "1s of C in C9H24HfN3, bonded to 3 H, N and Hf; its own record has a doubt; its sort is unchecked against measurements", "r²SCAN": 292.68, "HSE06": 292.76, "PBEsol": 292.56}], "agreement": {"margin": 0.1, "all methods": {"on_each_member's_sign": {"agree": 7, "disagree": 0}, "on_each_pair's_order": {"agree": 16, "disagree": 0, "too_close_to_tell": 5}}, "HSE06 against r²SCAN": {"on_each_member's_sign": {"agree": 7, "disagree": 0}, "on_each_pair's_order": {"agree": 17, "disagree": 0, "too_close_to_tell": 4}, "mean_difference": 0.0314, "mean_absolute_difference_as_percent_of_the_mean_size": 0.0, "mean_absolute_difference_in_changes_between_members_as_percent_of_their_mean_size": 4.8}, "PBEsol against r²SCAN": {"on_each_member's_sign": {"agree": 7, "disagree": 0}, "on_each_pair's_order": {"agree": 16, "disagree": 0, "too_close_to_tell": 5}, "mean_difference": -0.0814, "mean_absolute_difference_as_percent_of_the_mean_size": 0.0, "mean_absolute_difference_in_changes_between_members_as_percent_of_their_mean_size": 7.9}}}, {"quantity": "shift from the substrate's own line, of a surface atom that the species has changed, in eV", "methods_and_checks": ["Plane-wave PAW DFT in VASP 6.6.1, as the difference of total energies with and without a core hole, corrected on a surface for the hole's periodic images. Each functional takes the same structure, which r²SCAN+rVV10 in our DFT code relaxed, mostly from a learned potential's proposal. Each element's binding energies are tied to one measured line, so the functionals' agreement on their size shows little, and it's their changes between members that test them. The runs have a frozen core, and on our test molecules r²SCAN's 2p shifts of Al, Si, P and S were on average 6 to 7% larger than all-electron PySCF's, by up to 0.6 eV, and some metals' were off by as large a share or more. A small shift whose initial- and final-state parts nearly cancel can be off by a larger one. A member with unlike atoms of an element gives the sort that its note names. Unless the quantity names an element, that atom can be of another element from one member to the next, as the one that binds comes first. Outside metals each face has its own zero, its vacuum level, so a change of binding energy between faces includes that of their potentials, and spectra wouldn't show it as it stands. Members can differ in their site and coverage, and their own records have the known errors."], "members": [{"member": "bare Ge(100), with buckled dimers (p(2×2))", "note": "3d5/2 of surface Ge bonded to 3 Ge, and to N of the species; its sort is unchecked against measurements", "r²SCAN": 0.3, "HSE06": 0.34, "PBEsol": 0.25}, {"member": "bare Si(100), with buckled dimers (p(2×2))", "note": "2p3/2 of surface Si bonded to 3 Si, and to N of the species; the mean of 1 at 0.27 and 1 at 0.69 in r²SCAN; its own record has a doubt; its sort is unchecked against measurements", "r²SCAN": 0.48, "HSE06": 0.49, "PBEsol": 0.42}, {"member": "bare TiN(100)", "note": "2p3/2 of surface Ti bonded to 5 N, and to N of the species; the mean of 2 at -0.10 and 1 at 0.52 in r²SCAN; its sort is unchecked against measurements", "r²SCAN": 0.11, "RPBE": 0.07, "PBEsol": 0.06}, {"member": "bare monoclinic HfO₂(-111)", "note": "1s of surface O bonded to 2 Hf, and to Hf of the species; its sort is unchecked against measurements", "r²SCAN": -0.09, "HSE06": -0.09, "PBEsol": -0.09}, {"member": "bare monoclinic ZrO₂(-111)", "note": "1s of surface O bonded to 2 Zr, and to Hf of the species; its sort is unchecked against measurements", "r²SCAN": -0.33, "HSE06": -0.34, "PBEsol": -0.32}, {"member": "bare wurtzite ZnO(10-10)", "note": "2p3/2 of surface Zn bonded to 3 O, and to N of the species; the mean of 2 at -0.05 and 2 at 0.36 in r²SCAN; its own record has a doubt; its sort is unchecked against measurements", "r²SCAN": 0.15, "HSE06": 0.15, "PBEsol": 0.15}, {"member": "bare α-Al₂O₃(0001)", "note": "1s of surface O bonded to 3 Al, and to Hf of the species; its own record has a doubt; its sort is unchecked against measurements", "r²SCAN": 0.4, "HSE06": 0.44, "PBEsol": 0.38}, {"member": "bare β-Si₃N₄(0001)", "note": "2p3/2 of surface Si bonded to 3 N, and to N of the species; the mean of 1 at -0.63 and 2 at 0.47 in r²SCAN; its own record has a doubt; its sort is unchecked against measurements", "r²SCAN": 0.1, "HSE06": 0.15, "PBEsol": 0.1}], "agreement": {"margin": 0.1, "all methods": {"on_each_member's_sign": {"agree": 5, "disagree": 0, "too_close_to_tell": 3}, "on_each_pair's_order": {"agree": 22, "disagree": 0, "too_close_to_tell": 6}}, "PBEsol against r²SCAN": {"on_each_member's_sign": {"agree": 5, "disagree": 0, "too_close_to_tell": 3}, "on_each_pair's_order": {"agree": 22, "disagree": 0, "too_close_to_tell": 6}, "mean_difference": -0.0212, "mean_absolute_difference_as_percent_of_the_mean_size": 9.7, "mean_absolute_difference_in_changes_between_members_as_percent_of_their_mean_size": 10.4}, "HSE06 against r²SCAN": {"on_each_member's_sign": {"agree": 5, "disagree": 0, "too_close_to_tell": 2}, "on_each_pair's_order": {"agree": 18, "disagree": 0, "too_close_to_tell": 3}, "mean_difference": 0.0186, "mean_absolute_difference_as_percent_of_the_mean_size": 8.1, "mean_absolute_difference_in_changes_between_members_as_percent_of_their_mean_size": 8.3}}}]}